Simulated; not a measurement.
{"material": "amorphous Sn₃₈Zn₃₂In₃₀ oxide", "family": "amorphous oxide semiconductors", "design": {"base": "In", "second": "Zn", "second_percent": 32, "third": "Sn", "third_percent": 38, "fourth": null, "fourth_percent": 0}, "nominal_atomic_percent": {"In": 11.86, "O": 60.47, "Sn": 15.02, "Zn": 12.65}, "method": "One cell of this glass, which learned potentials quenched from the melt and DFT then relaxed. One cell's values scatter about the glass's. Springs kept the hot anions from pairing. So fast a quench leaves more disorder than a real glass has, and the composition may really crystallise or unmix. VASP then calculated the cells in r²SCAN+rVV10 at one k-point, without spin. A cell counts as relaxed if no force is over 0.15 eV/Å. A learned potential proposes how the ions follow a strain or a field, and directions in which it slides are pinned. That can leave one cell's modulus a fifth too high. The moduli are Voigt's averages, an upper bound. Neighbours are counted within 1.32 times the cation's usual distance to its three nearest anions, and their means are over the cations. The mean bond length averages each kind of bond's median. The formation energy is from the elements' crystals and molecules, whose runs had their own cutoff and k-meshes, with no correction. The electrons' responses are plain r²SCAN's. ε∞ is from our DFT code, by perturbation theory on a 3×3×3 mesh, with the cells as VASP had relaxed them. The ions' part of κ is VASP's, with Born charges from a finite field at one k-point. The spectrum is VASP's, of independent electrons on a 3×3×3 mesh, with the empty bands raised by HSE06's shift. Tauc's line is fitted where α is 30,000 to 200,000 per cm, and no gap is given where it ends well below the cells' lowest transitions. The index is at 633 nm, from our DFT code's ε∞, with that spectrum's dispersion.", "check_against_measurements": {"summary": "Against measurements on dense films and bulk glasses of oxides and oxynitrides, this method's mean error, and its root-mean-square error in a change, were: density 1% low and 5% (45 cases); Young's modulus 18% low and 21% (29 cases); index 1% high and 3% (34 cases); dielectric constant κ 3% low and 37% (76 cases); Tauc gap 13% low and 23% (31 cases, and 1 with no value). Over amorphous materials of all sorts, they were 1% high and 2% for 50 bond lengths, and 1% high and 13% for 53 coordination numbers. No formation energy or thermal conductivity was compared. Those cases had ε∞ from VASP's finite field at one k-point, so the index and κ with our DFT code's ε∞ haven't been compared with measurements.", "properties": {"density": {"bar": "met", "least_change_taken_as_resolved": "12%"}, "Young's modulus": {"bar": "missed, with an error in a change of 21% (23% among films), against a bar of 11% and 64% for predicting no change", "least_change_taken_as_resolved": "26%"}, "refractive index": {"bar": "missed, with an error in a change of 4.1% among films, against a bar of 3.5% and 19% for predicting no change", "least_change_taken_as_resolved": "7%"}, "dielectric constant κ": {"bar": "missed, with an error in a change of 37% (45% among films), against a bar of 15% and 90% for predicting no change", "least_change_taken_as_resolved": "57%"}, "mean bond length": {"bar": "missed, with an error in a change of 2.7% among films, against a bar of 2% and 22% for predicting no change", "least_change_taken_as_resolved": "4%"}, "mean coordination number": {"bar": "missed, with an error in a change of 13% (15% among films), against a bar of 10% and 69% for predicting no change", "least_change_taken_as_resolved": "17%"}}}, "atoms_in_the_cell": {"In": 12, "O": 61, "Sn": 15, "Zn": 13}, "density_g_per_cm3": 6.358, "youngs_modulus_gpa": 103.039, "mean_coordination": 5.3, "mean_bond_length_angstrom": 2.076, "formation_energy_ev_per_atom": -1.724, "static_dielectric_constant": 15.145, "refractive_index": 2.136, "bulk_modulus_gpa": 89.956, "shear_modulus_gpa": 39.355, "electronic_dielectric_constant": 4.292, "hse06_gap_between_levels_at_gamma_ev": 2.236, "failures": [], "structure_from_the_learned_potential": {"cubic_cell_side_angstrom": 10.938, "positions_angstrom": {"In": [[0.357, 4.134, 1.614], [8.018, 0.523, 0.776], [1.325, 8.597, 5.595], [3.322, 2.169, 1.923], [3.547, 6.203, 5.4], [8.098, 4.887, 1.448], [10.684, 6.376, 3.712], [1.046, 7.37, 8.699], [1.017, 3.035, 4.983], [6.948, 10.083, 9.026], [10.405, 10.144, 9.069], [6.888, 6.566, 4.071]], "O": [[3.774, 6.723, 1.39], [3.031, 9.777, 6.306], [3.605, 2.262, 10.72], [4.057, 10.382, 10.261], [10.007, 2.114, 4.885], [8.717, 5.704, 3.434], [2.645, 4.367, 5.646], [0.919, 2.505, 9.907], [7.566, 9.557, 0.044], [7.879, 0.047, 2.796], [0.096, 4.332, 3.681], [4.153, 5.106, 10.028], [8.646, 9.093, 8.384], [5.742, 3.123, 7.431], [10.354, 9.197, 2.145], [9.589, 3.559, 0.8], [10.115, 6.467, 7.61], [2.41, 8.814, 1.571], [10.16, 7.975, 4.86], [7.465, 5.238, 8.462], [9.782, 0.491, 10.653], [4.927, 7.547, 4.561], [1.75, 0.051, 8.797], [8.531, 6.83, 0.592], [5.398, 1.331, 2.521], [7.438, 7.369, 6.033], [2.274, 1.99, 3.698], [8.977, 10.082, 5.505], [5.555, 7.577, 10.488], [5.834, 4.75, 4.832], [0.209, 6.301, 1.648], [2.277, 4.092, 1.105], [6.547, 4.144, 0.208], [0.163, 3.661, 7.069], [7.65, 3.324, 2.855], [4.525, 1.898, 5.176], [5.347, 9.098, 1.781], [7.48, 8.437, 3.128], [1.776, 0.806, 1.407], [6.829, 1.175, 10.116], [6.328, 6.193, 2.018], [7.521, 0.6, 7.505], [5.427, 9.062, 7.967], [1.166, 10.219, 4.271], [2.014, 7.153, 3.991], [2.691, 3.222, 8.145], [2.008, 6.897, 6.776], [3.086, 8.105, 9.253], [8.384, 4.455, 6.043], [10.321, 0.851, 7.661], [6.056, 10.34, 5.277], [3.872, 10.253, 3.589], [4.574, 3.849, 2.482], [1.295, 5.368, 9.268], [4.565, 0.759, 7.957], [0.231, 8.554, 10.184], [4.884, 6.066, 7.122], [1.921, 1.559, 6.233], [7.242, 1.937, 5.187], [8.894, 3.069, 8.861], [0.138, 8.898, 7.327]], "Sn": [[2.519, 3.92, 10.027], [6.495, 4.9, 6.765], [9.371, 4.641, 7.779], [5.902, 1.146, 6.49], [8.966, 1.053, 6.162], [9.124, 9.499, 3.623], [6.943, 7.943, 1.041], [1.07, 1.909, 7.975], [3.912, 8.581, 0.255], [2.783, 0.395, 4.844], [5.876, 10.452, 3.267], [3.555, 9.936, 8.258], [5.939, 2.922, 3.735], [4.942, 5.124, 0.949], [9.205, 8.121, 6.752]], "Zn": [[8.923, 3.697, 4.282], [7.047, 3.415, 9.444], [3.853, 3.143, 6.623], [2.129, 0.671, 10.565], [9.941, 2.35, 10.269], [5.798, 8.569, 6.117], [4.701, 6.73, 8.906], [1.64, 4.974, 7.315], [1.969, 6.869, 1.841], [1.144, 10.192, 2.273], [4.964, 1.309, 9.878], [3.656, 8.348, 3.224], [10.158, 7.822, 0.656]]}}, "structure_relaxed_by_dft": {"cubic_cell_side_angstrom": 10.919, "positions_angstrom": {"In": [[0.353, 4.105, 1.605], [7.996, 0.577, 0.804], [1.32, 8.568, 5.585], [3.324, 2.158, 1.922], [3.547, 6.18, 5.375], [8.077, 4.874, 1.434], [10.656, 6.367, 3.692], [1.048, 7.355, 8.684], [1.015, 3.031, 4.97], [6.936, 10.061, 9.03], [10.386, 10.125, 9.065], [6.874, 6.557, 4.057]], "O": [[3.768, 6.716, 1.389], [3.024, 9.754, 6.292], [3.599, 2.271, 10.704], [4.055, 10.375, 10.245], [10.001, 2.09, 4.867], [8.694, 5.692, 3.416], [2.65, 4.35, 5.616], [0.921, 2.499, 9.9], [7.536, 9.581, 0.078], [7.878, 0.062, 2.813], [0.086, 4.321, 3.672], [4.132, 5.122, 10.006], [8.624, 9.059, 8.392], [5.756, 3.123, 7.428], [10.338, 9.162, 2.15], [9.56, 3.535, 0.794], [10.107, 6.457, 7.582], [2.389, 8.797, 1.554], [10.135, 7.952, 4.858], [7.465, 5.254, 8.45], [9.757, 0.483, 10.647], [4.923, 7.529, 4.551], [1.751, 0.051, 8.777], [8.513, 6.819, 0.58], [5.403, 1.32, 2.507], [7.419, 7.337, 6.032], [2.272, 1.983, 3.69], [8.964, 10.066, 5.515], [5.554, 7.584, 10.46], [5.824, 4.738, 4.82], [0.201, 6.27, 1.635], [2.279, 4.096, 1.114], [6.525, 4.137, 0.19], [0.164, 3.648, 7.051], [7.641, 3.293, 2.828], [4.529, 1.894, 5.162], [5.329, 9.079, 1.786], [7.467, 8.433, 3.13], [1.77, 0.808, 1.406], [6.818, 1.208, 10.106], [6.314, 6.186, 2.007], [7.507, 0.588, 7.51], [5.413, 9.042, 7.96], [1.149, 10.197, 4.268], [2.01, 7.13, 3.976], [2.69, 3.23, 8.132], [2.023, 6.88, 6.769], [3.077, 8.097, 9.239], [8.38, 4.439, 6.028], [10.305, 0.85, 7.658], [6.039, 10.319, 5.275], [3.866, 10.235, 3.582], [4.566, 3.841, 2.485], [1.261, 5.352, 9.257], [4.549, 0.767, 7.942], [0.242, 8.539, 10.171], [4.874, 6.057, 7.099], [1.931, 1.558, 6.225], [7.239, 1.937, 5.186], [8.867, 3.048, 8.816], [0.14, 8.889, 7.32]], "Sn": [[2.51, 3.927, 10.011], [6.497, 4.91, 6.754], [9.361, 4.636, 7.767], [5.897, 1.14, 6.485], [8.95, 1.06, 6.164], [9.114, 9.493, 3.626], [6.932, 7.937, 1.036], [1.076, 1.904, 7.963], [3.902, 8.574, 0.256], [2.774, 0.387, 4.837], [5.872, 10.426, 3.266], [3.545, 9.92, 8.241], [5.934, 2.91, 3.73], [4.924, 5.11, 0.945], [9.183, 8.109, 6.745]], "Zn": [[8.915, 3.681, 4.261], [7.007, 3.38, 9.403], [3.855, 3.134, 6.614], [2.122, 0.676, 10.545], [9.914, 2.338, 10.226], [5.777, 8.542, 6.113], [4.713, 6.744, 8.874], [1.647, 4.963, 7.292], [1.958, 6.851, 1.827], [1.138, 10.173, 2.267], [4.952, 1.307, 9.865], [3.646, 8.328, 3.213], [10.144, 7.803, 0.655]]}}, "run_times": ["r²SCAN response to a field in our DFT code, 4 runs (99 to 101 atoms): 28 to 36 s each on one H100."]}